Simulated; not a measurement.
{"formula": "Sr2LaIr9", "space_group": "R-3m", "property": "optical response and colour of a metal", "method": {"name": "r²SCAN", "program": "dft", "known_error": "In our tests on 21 metals, its reflectance near 633 nm missed the measured one by 4 percentage points in the median, but by 19 to 28 in copper, TiN and AuAl₂, and in an earlier test by 38 in VN."}, "notes": ["The spectrum is that of independent particles, without local fields or spin–orbit coupling. The free electrons' damping isn't calculated, but taken as 0.1 eV. The transitions between bands are smeared by 0.1 eV, and their lifetimes, which would smooth peaks and dips, are left out.", "A reflectance is a flat surface's at normal incidence, and the colour is that of its mirror reflection in daylight. They and ε are means over polarisations. The film is free-standing and has that mean ε, and the sunlight is AM1.5G. The sphere is far smaller than the wavelength, and a value for a range is a mean over photon energy.", "r²SCAN misplaces the f levels of La, so the transitions from or to them are unreliable.", "The lowest plasmon is taken as the first energy at which ε₁ rises through zero with an ε₂ under 2, or under 5 if that zero is sharp. The strongest peak of energy loss can lie far higher. Over 8 eV ε₁ often grazes zero, so the plasmon can be many eV wide, and another zero could have counted. Its energy hasn't been tested against measurement."], "caution": "The crystal's structure or ground state is in some doubt; see the notes after the results.", "structure": {"cell": {"a": 5.408, "c": 26.387}, "sites": [["Sr", "6c", 0, 0, 0.1421], ["La", "3a", 0, 0, 0], ["Ir", "3b", 0, 0, 0.5], ["Ir", "6c", 0, 0, 0.3306], ["Ir", "18h", 0.1622, 0.8378, 0.4127]], "relaxed_in": "r²SCAN", "starting_structure": "a calculated one from the Alexandria database"}, "values": {"unscreened_plasma_energy_of_free_electrons_eV": 3.05, "least_unscreened_plasma_energy_over_polarisations_eV": 2.77, "polarisation_of_plasmon_and_onset": "across c", "lowest_plasmon_eV": 23.02, "interband_onset_eV": null, "reflectance_percent": {"450 nm": 61, "550 nm": 63, "633 nm": 68, "650 nm": 68}, "permittivity_at_633_nm": {"ε1": -12, "ε2": 32}, "interband_ε2": {"0.5 eV": 104, "0.75 eV": 78, "1 eV": 52, "1.25 eV": 42, "1.5 eV": 40, "2 eV": 29, "3 eV": 16, "5 eV": 8.9}, "plasmonic_quality_−ε1/ε2_at_633_nm": 0.38, "colour_CIELAB": {"L*": 84, "a*": 2, "b*": 3, "C*": 4}, "sunlight_absorbed_by_an_opaque_piece_percent": 34, "daylight_through_a_10_nm_film_percent": 17, "width_of_hyperbolic_range_eV": 0.0, "absorption_of_a_small_sphere_in_water_um2_per_um3": {"400 to 700 nm": 12, "700 to 1350 nm": 3.3}, "mean_interband_ε2_from_800_to_2500_nm": 60}, "ground_state": {"method": "r²SCAN", "program": "dft", "energy_above_hull_meV_per_atom": 50, "magnetic_order": "none"}, "notes_on_the_results": {"notes": ["The free electrons' plasma energy is 3.05 eV (3.2 across c and 2.8 along c). The plasmon is given for light polarised across c, where the crystal conducts best. That polarisation's ε₁ first rises through zero at 1.24 eV, but with an ε₂ of 40 that is too damped to count as a plasmon. The lowest zero that is sharp, or has little loss, is the plasmon at 23.02 eV.", "For light polarised across c, the ε₂ of the transitions between bands is already over 1 at 0.3 eV, the lowest energy that is looked at, so no onset is given. A clear window, in which it stays under 1 just above the plasmon, is looked for only where the plasmon lies under 5 eV.", "At 633 nm, depending on the polarisation, it reflects 67% across c and 70% along c, a contrast of 3 points.", "The absorption of a small sphere of it in water has no strong, clear peak between 0.5 and 5 eV, but rises to 61 μm² per μm³ by 5 eV. The sphere's plasmon needs ε₁ near −3.5 and a small ε₂.", "From 7.49 eV to 7.84 eV, ε₁ is negative for one polarisation and positive for another, and that is the widest of several such stretches. But to count as hyperbolic it has to be larger in size than ε₂ in both, and no such range is 0.05 eV wide. Within that stretch it comes nearest at 7.74 eV, where ε is −0.35 + 4.3i across c and 0.37 + 4.5i along c.", "The remaining notes are on the crystal's structure and ground state.", "Spin–orbit coupling takes the ground state's density of states at the Fermi level from 0.80 to 0.97 per eV per atom. So large a change may come from a sharp peak, and is then unreliable."]}, "run_times": {"this_property": ["r²SCAN single point with independent-particle optics (12 atoms, 256 k-points, 226 bands, k·p interpolation between the k-points): 2.7 min on 4 vCPUs (AMD EPYC)."]}}